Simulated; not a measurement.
{"formula": "LiNb3Rh4Bi4", "space_group": "I-42m", "property": "relaxed structure and formation energy", "method": {"name": "r²SCAN", "program": "dft", "known_error": "On compounds other than oxides and halides in our tests, it missed measured formation enthalpies by 0.06 eV per atom and volumes by 1.6% on average. Its competing phases and elements may have used any of our builds. Put on one zero, their energies agreed within 0.13 meV per atom in nine of ten, but about one magnetic run in fifty ended in another state."}, "notes": ["A learned potential took the relaxation's first steps, and DFT finished it. No distortion of lower symmetry was looked for, except any that an order of spins or orbitals brings, so the crystal may be unstable against one.", "The values with spin–orbit coupling rest on a further run, with no atom moved. All the others leave it out. In our tests on four compounds of Pb, formation energies lay 0.12 eV per atom below measured enthalpies on average without the coupling, and 0.03 below with it.", "The hull is built from a list of measured and predicted phases of these elements, in the same method. Most of those were relaxed by a learned potential and then loosely by DFT, which in a few left the potential's cell as it was.", "In our tests the cohesive energies of 22 transition metals missed by 0.4 eV per atom on average, and a compound carries its elements' errors in proportion.", "Without spin–orbit coupling, which lowers free atoms of Tl, Pb, Bi and Po, the cohesive energy is too high.", "A label such as Nb1 counts that element's sites, in the structure's order.", "The formation energy is relative to bcc Li, bcc Nb, fcc Rh and rhombohedral Bi.", "Our list of phases has no other structure of this formula, so none was compared."], "caution": "Some of these results are doubtful; see the notes after them.", "structure": {"cell": {"a": 6.294, "c": 12.488}, "sites": [["Li", "2a", 0, 0, 0], ["Nb", "2b", 0, 0, 0.5], ["Nb", "4d", 0, 0.5, 0.25], ["Rh", "8i", 0.2309, 0.2309, 0.3688], ["Bi", "4c", 0, 0.5, 0], ["Bi", "4e", 0, 0, 0.2331]], "relaxed_in": "r²SCAN", "before_relaxation": {"source": "a calculated one from the Open Quantum Materials Database", "space_group": "I-42m", "cell": {"a": 6.333, "c": 12.592}, "sites": [["Li", "2a", 0, 0, 0], ["Nb", "2b", 0, 0, 0.5], ["Nb", "4d", 0, 0.5, 0.25], ["Rh", "8i", 0.2314, 0.2314, 0.369], ["Bi", "4c", 0, 0.5, 0], ["Bi", "4e", 0, 0, 0.2332]]}}, "values": {"formation_energy_eV_per_atom": -0.398, "energy_above_hull_meV_per_atom": 0, "cohesive_energy_eV_per_atom": 4.71, "band_gap_eV": 0.61, "gap_is_direct": false, "least_direct_gap_eV": 1.09, "density_g_per_cm3": 10.29, "volume_Å3_per_atom": 20.61, "magnetic_order": "none", "formation_energy_with_spin_orbit_eV_per_atom": -0.348, "band_gap_with_spin_orbit_eV": 0.56, "least_direct_gap_with_spin_orbit_eV": 1.05, "dimensions_of_bonding": 3, "is_polar": false, "nearest_neighbours_Å": {"Nb–Rh": 2.63, "Rh–Bi": 2.66, "Li–Rh": 2.9}, "neighbours": {"Li": "4 Rh at 2.90 Å and 6 Bi (2 at 2.91 and 4 at 3.15 Å)", "Nb1": "4 Rh at 2.63 Å and 6 Bi (4 at 3.15 and 2 at 3.33 Å)", "Nb2": "4 Rh at 2.68 Å and 6 Bi (2 at 3.12 and 4 at 3.15 Å)", "Rh": "3 Nb (1 at 2.63 and 2 at 2.68 Å), 4 Bi (1 at 2.66, 1 at 2.71 and 2 at 2.77 Å) and 1 Li at 2.90 Å", "Bi1": "4 Rh at 2.77 Å, 4 Nb (2 at 3.12 and 2 at 3.15 Å) and 2 Li at 3.15 Å", "Bi2": "4 Rh (2 at 2.66 and 2 at 2.71 Å), 1 Li at 2.91 Å and 5 Nb (4 at 3.15 and 1 at 3.33 Å)"}, "lowest_mixture_of_other_formulas": [{"formula": "NbRh3", "space_group": "P6_3/mmc", "share_of_atoms": 0.333, "formation_energy_eV_per_atom": -0.582, "structure_is_from": "the Materials Project"}, {"formula": "Bi", "share_of_atoms": 0.292}, {"formula": "Nb2Rh", "space_group": "P4_2/mnm", "share_of_atoms": 0.25, "formation_energy_eV_per_atom": -0.365, "structure_is_from": "Alexandria"}, {"formula": "Li2Bi", "space_group": "P-62m", "share_of_atoms": 0.125, "formation_energy_eV_per_atom": -0.563, "structure_is_by_analogy": true}], "energy_above_that_mixture_meV_per_atom": -43}, "notes_on_the_results": {"notes": ["With a gap as narrow as this crystal's, r²SCAN can put the wrong valley lowest, as it does in Ge.", "No moments survive from a start with parallel spins.", "The band gap is indirect, from the zone-boundary point k = (0.5, 0.5, 0.5) to the zone-boundary point k = (0, 0, 1). The least direct gap lies at Γ. Here k is in the reciprocal axes of the conventional cell.", "Spin–orbit coupling narrows the gap in r²SCAN little, if at all. In our tests on such compounds of Pb, Bi or Po, that gap was typically 20 to 30% narrower than HSE06's, which may itself be too wide."]}, "run_times": {"relaxation_and_ground_state": ["The learned potential PET-MAD, first guess at the structure, which DFT may not use (12 atoms): 11 s on 4 vCPUs (AMD EPYC).", "r²SCAN single point, 4 runs (12 atoms): from 12 s (75 k-points) to 25 s (6×6×6 k-mesh) on 4 vCPUs (Intel Xeon), summing to 77 s.", "r²SCAN relaxation (12 atoms, 75 k-points, 4 steps): 39 s on 4 vCPUs (Intel Xeon).", "r²SCAN single point with band energies, 2 runs (12 atoms, 5×5×5 k-mesh): 52 s (bands at 29 k-points) and 74 s (bands at 63 k-points) on 4 vCPUs (Intel Xeon).", "r²SCAN+SOC single point with band energies (12 atoms, 75 k-points, bands at 9 k-points): 21 s on 16 vCPUs (Intel Xeon).", "Together these used 22 vCPU-minutes."]}}